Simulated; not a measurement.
{"formula": "Mg3IrZn8", "space_group": "R3m", "property": "electric field gradients and quadrupole couplings", "method": {"name": "r²SCAN", "program": "dft", "known_error": "These runs use's own PAW data, which differ from the ground state's."}, "notes": ["The gradients are for atoms at rest. Vzz is the tensor's principal value of largest size. A coupling is the size of eQVzz/h, for the isotope's tabulated quadrupole moment Q (Stone, IAEA, INDC(NDS)-0833, 2021). A site's number counts its element's sites in the structure's order.", "Spin–orbit coupling is left out, which can move the gradients at and beside Ir. In our tests it moved some heavy elements' by next to nothing, and Bi's in Bi₂Se₃ by over half."], "caution": "Some of these results are doubtful; see the notes after them.", "structure": {"cell": {"a": 5.017, "c": 24.67}, "sites": [["Mg", "3a", 0, 0, 0], ["Mg", "3a", 0, 0, 0.1295], ["Mg", "3a", 0, 0, 0.513], ["Ir", "3a", 0, 0, 0.63], ["Zn", "3a", 0, 0, 0.3169], ["Zn", "3a", 0, 0, 0.8165], ["Zn", "9b", 0.1664, 0.8336, 0.9027], ["Zn", "9b", 0.1689, 0.8311, 0.3978]], "relaxed_in": "r²SCAN", "starting_structure": "a calculated one from the Alexandria database"}, "values": {"sites": {"Mg1": {"Vzz_1e21_V_per_m2": 0.44, "asymmetry": 0.0, "isotope": "25Mg", "quadrupole_coupling_size_MHz": 2.11, "highest_NQR_line_MHz": 0.632}, "Mg2": {"Vzz_1e21_V_per_m2": -0.21, "asymmetry": 0.0, "isotope": "25Mg", "quadrupole_coupling_size_MHz": 1.03, "highest_NQR_line_MHz": 0.309}, "Mg3": {"Vzz_1e21_V_per_m2": -0.51, "asymmetry": 0.0, "isotope": "25Mg", "quadrupole_coupling_size_MHz": 2.46, "highest_NQR_line_MHz": 0.737}, "Ir": {"Vzz_1e21_V_per_m2": -0.71, "asymmetry": 0.0, "Vzz_axis": "along c (towards a neighbouring Mg)", "isotope": "191Ir", "quadrupole_coupling_size_MHz": 14.1, "highest_NQR_line_MHz": 7.04}, "Zn1": {"Vzz_1e21_V_per_m2": -0.76, "asymmetry": 0.0, "isotope": "67Zn", "quadrupole_coupling_size_MHz": 2.25, "highest_NQR_line_MHz": 0.675}, "Zn2": {"Vzz_1e21_V_per_m2": -2.84, "asymmetry": 0.0, "isotope": "67Zn", "quadrupole_coupling_size_MHz": 8.37, "highest_NQR_line_MHz": 2.51}, "Zn3": {"Vzz_1e21_V_per_m2": 2.12, "asymmetry": 0.32, "isotope": "67Zn", "quadrupole_coupling_size_MHz": 6.25, "highest_NQR_line_MHz": 1.84}, "Zn4": {"Vzz_1e21_V_per_m2": 3.12, "asymmetry": 0.57, "isotope": "67Zn", "quadrupole_coupling_size_MHz": 9.2, "highest_NQR_line_MHz": 2.61}}}, "ground_state": {"method": "r²SCAN", "program": "dft", "energy_above_hull_meV_per_atom": 58, "magnetic_order": "none"}, "notes_on_the_results": {"notes": ["At Ir, a coarser mesh of k-points changes the gradient by 10%.", "By Löwdin's projections in the DFT code, Ir's d orbitals hold 8.61 electrons, and dxy + dx²−y² − (dxz + dyz)/2 − dz² is −0.02, with z along the axis of Vzz. These counts move charge from anions to cations, so they compare only between sites with like neighbours, and to about 0.03 electron. A positive imbalance makes Vzz more positive, but uneven p orbitals, which aren't counted, often outweigh it.", "The gradient at Ir is less sure than the known error says.", "At Mg1, Mg2, Mg3, Zn1, Zn2, Zn3 and Zn4, a coarser mesh of k-points may change the gradient by up to a quarter, or by 0.04 × 10²¹ V/m² where it is small."]}, "run_times": {"this_property": ["r²SCAN single point with electric field gradients (12 atoms, 1,323 k-points): 68 s on 4 vCPUs (Intel Xeon).", "r²SCAN single point with electric field gradients on a coarser k-mesh as a check (12 atoms, 500 k-points): 42 s on 4 vCPUs (Intel Xeon).", "r²SCAN single point (12 atoms, 500 k-points): 43 s on 4 vCPUs (Intel Xeon).", "Together these used 10 vCPU-minutes."]}}